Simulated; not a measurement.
{"formula": "Cs3Sr2PaTe6", "space_group": "C2/m", "property": "relaxed structure and formation energy", "method": {"name": "r²SCAN+rVV10", "program": "dft", "known_error": "On compounds of Pa to Cm in our tests, with or without rVV10, it missed over 50 measured formation enthalpies by 0.07 to 0.08 eV per atom and 147 volumes by 2.2% on average. Its competing phases and elements may have used any of our builds. Put on one zero, their energies agreed within 0.13 meV per atom in nine of ten, but about one magnetic run in fifty ended in another state."}, "notes": ["A learned potential took the relaxation's first steps, and DFT finished it. No distortion of lower symmetry was looked for, except any that an order of spins or orbitals brings, so the crystal may be unstable against one.", "The values with spin–orbit coupling rest on a further run, with no atom moved. All the others leave it out. With Pa to Cm we haven't tested the coupling's effect on the formation energy against measurement, and it can differ much between functionals and between programs.", "The hull is built from a list of measured and predicted phases of these elements, in the same method. Most of those were relaxed by a learned potential and then loosely by DFT, which in a few left the potential's cell as it was.", "In our tests the cohesive energies of Th to Cm missed by up to 1 eV per atom.", "A label such as Cs1 counts that element's sites, in the structure's order.", "The formation energy is relative to bcc Cs, fcc Sr (ferromagnetic in r²SCAN+rVV10, unlike the real metal; the moments lower that metal by about 8 meV per Sr atom), tetragonal Pa and trigonal Te.", "Our list of phases has no other structure of this formula, so none was compared.", "Few compounds of Pa have been made, so a missing competing phase is likelier than usual.", "Protactinium has no stable isotope, so this crystal is radioactive.", "The gap in r²SCAN+rVV10 is typically 20 to 30% too narrow, by our tests.", "With spin–orbit coupling a gap in r²SCAN+rVV10 is usually too narrow, so it needn't be nearer the real one than the gap without."], "values": {"formation_energy_eV_per_atom": -1.538, "energy_above_hull_meV_per_atom": 0, "cohesive_energy_eV_per_atom": 3.88, "band_gap_eV": 1.51, "gap_is_direct": true, "least_direct_gap_eV": 1.51, "density_g_per_cm3": 5.14, "volume_Å3_per_atom": 42.3, "magnetic_order": "none", "formation_energy_with_spin_orbit_eV_per_atom": -1.543, "band_gap_with_spin_orbit_eV": 1.3, "least_direct_gap_with_spin_orbit_eV": 1.3, "dimensions_of_bonding": 3, "is_polar": false, "nearest_neighbours_Å": {"Pa–Te": 3.03, "Sr–Te": 3.32, "Cs–Te": 3.75}, "neighbours": {"Cs1": "6 Te (4 at 3.75 and 2 at 3.96 Å) [CsTe₆ octahedron, angles 70 to 110°]", "Cs2": "6 Te (2 at 3.75, 2 at 3.80 and 2 at 3.89 Å) [CsTe₆ octahedron, angles 69 to 107°]", "Sr": "6 Te (2 at 3.32, 2 at 3.33 and 2 at 3.34 Å) [SrTe₆ octahedron, angles 79 to 96°]", "Pa": "6 Te (4 at 3.03 and 2 at 3.04 Å) [PaTe₆ octahedron]", "Te1": "1 Pa at 3.04 Å, 2 Sr at 3.34 Å and 3 Cs (2 at 3.80 and 1 at 3.96 Å)", "Te2": "1 Pa at 3.03 Å, 2 Sr at 3.32 and 3.33 Å and 3 Cs (2 at 3.75 and 1 at 3.89 Å)"}, "lowest_mixture_of_other_formulas": [{"formula": "Cs2PaTe3", "space_group": "P2_1/c", "share_of_atoms": 0.5, "formation_energy_eV_per_atom": -1.298, "structure_is_by_analogy": true}, {"formula": "SrTe", "space_group": "Fm-3m", "share_of_atoms": 0.333, "formation_energy_eV_per_atom": -2.04, "structure_is_from": "the Materials Project"}, {"formula": "Cs2Te2", "space_group": "Pbam", "share_of_atoms": 0.167, "formation_energy_eV_per_atom": -1.103, "structure_is_from": "the Materials Project"}], "energy_above_that_mixture_meV_per_atom": -25}, "structure": {"cell": {"a": 8.172, "b": 14.11, "c": 9.209, "beta": 107.04}, "sites": [["Cs", "2a", 0, 0, 0], ["Cs", "4g", 0, 0.3228, 0], ["Sr", "4h", 0, 0.1652, 0.5], ["Pa", "2d", 0, 0.5, 0.5], ["Te", "4i", 0.2635, 0, 0.7008], ["Te", "8j", 0.2176, 0.3471, 0.6954]], "relaxed_in": "r²SCAN+rVV10", "before_relaxation": {"source": "a calculated one from the Alexandria database", "space_group": "C2/m", "cell": {"a": 8.292, "b": 14.34, "c": 9.289, "beta": 107.29}, "sites": [["Cs", "2a", 0, 0, 0], ["Cs", "4g", 0, 0.3258, 0], ["Sr", "4h", 0, 0.1657, 0.5], ["Pa", "2d", 0, 0.5, 0.5], ["Te", "4i", 0.2633, 0, 0.6966], ["Te", "8j", 0.2165, 0.3479, 0.6935]]}}, "notes_on_the_results": {"notes": ["Through its 6 Te, Sr shares edges with 3 Sr and 3 Pa. Through its 6 Te, Pa shares edges with 6 Sr. That count leaves out Cs.", "The relaxed crystal is itself among the listed phases, one from Alexandria.", "No moments survive from a start with parallel spins.", "The band gap is direct, at the zone-boundary point k = (0, 1, 0.5). Here k is in the reciprocal axes of the conventional cell."]}, "run_times": {"relaxation_and_ground_state": ["The learned potential PET-MAD, first guess at the structure, which DFT may not use (12 atoms): 10 s on 4 vCPUs (AMD EPYC).", "r²SCAN+rVV10 single point, 2 runs (12 atoms): 22 s (16 k-points) and 33 s (3×3×3 k-mesh, spin-polarised) on 4 vCPUs (Intel Xeon).", "r²SCAN+rVV10 relaxation, 2 runs (12 atoms): 16 s (3×3×3 k-mesh, 7 steps) and 18 s (84 k-points, 2 steps) on 16 vCPUs (Intel Xeon).", "r²SCAN+rVV10 single point with band energies, 3 runs (12 atoms, 3×3×3 k-mesh): from 10 s (bands at 20 k-points) to 24 s (bands at 57 k-points) on 16 vCPUs (Intel Xeon), summing to 52 s.", "r²SCAN+rVV10+SOC single point with band energies, 2 runs (12 atoms, 16 k-points): 22 s (bands at 11 k-points) and 44 s (with a search for the band edges over many further k-points) on 16 vCPUs (Intel Xeon).", "Together these used 45 vCPU-minutes."]}}